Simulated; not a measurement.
{"formula": "MgCoIO6", "space_group": "P312", "property": "relaxed structure and formation energy", "method": {"name": "r²SCAN", "program": "dft", "known_error": "On oxides and halides in our tests, it missed measured formation enthalpies by 0.07 eV per atom and volumes by 1% on average. Its competing phases and elements may have used any of our builds. Put on one zero, their energies agreed within 0.13 meV per atom in nine of ten, but about one magnetic run in fifty ended in another state."}, "notes": ["A learned potential took the relaxation's first steps, and DFT finished it. No distortion of lower symmetry was looked for, except any that an order of spins or orbitals brings, so the crystal may be unstable against one.", "The values with spin–orbit coupling rest on a further run, with no atom moved. All the others leave it out.", "The hull is built from a list of measured and predicted phases of these elements, in the same method. Most of those were relaxed by a learned potential and then loosely by DFT, which in a few left the potential's cell as it was.", "In our tests the cohesive energies of 22 transition metals missed by 0.4 eV per atom on average, and a compound carries its elements' errors in proportion.", "The gap in r²SCAN is typically 20 to 30% too narrow, by our tests."], "values": {"formation_energy_eV_per_atom": -1.24, "energy_above_hull_meV_per_atom": 0, "cohesive_energy_eV_per_atom": 3.99, "band_gap_eV": 2.13, "gap_is_direct": false, "least_direct_gap_eV": 2.26, "density_g_per_cm3": 5.37, "volume_Å3_per_atom": 10.52, "magnetic_order": "none", "formation_energy_with_spin_orbit_eV_per_atom": -1.231, "band_gap_with_spin_orbit_eV": 2.12, "least_direct_gap_with_spin_orbit_eV": 2.25, "dimensions_of_bonding": 3, "is_polar": false, "nearest_neighbours_Å": {"Co–O": 1.89, "I–O": 1.89, "Mg–O": 2.14}, "neighbours": {"Mg": "6 O at 2.14 Å [MgO₆ octahedron]", "Co": "6 O at 1.89 Å [CoO₆ octahedron, angles 83 to 93°]", "I": "6 O at 1.89 Å [IO₆ octahedron, angles 83 to 93°]", "O": "1 I at 1.89 Å, 1 Co at 1.89 Å (I–O–Co 97°) and 1 Mg at 2.14 Å"}, "shortest_distances_of_other_pairs_Å": {"Mg–Co": 3.63}, "lowest_mixture_of_other_formulas": [{"formula": "Mg(IO3)2", "space_group": "P2_1", "share_of_atoms": 0.5, "formation_energy_eV_per_atom": -0.979, "structure_is_from": "the Materials Project"}, {"formula": "MgCo2O4", "space_group": "Fd-3m", "share_of_atoms": 0.389, "formation_energy_eV_per_atom": -1.838, "structure_is_from": "the Materials Project"}, {"formula": "O2", "space_group": "C2/m", "share_of_atoms": 0.111, "formation_energy_eV_per_atom": -0.028, "structure_is_from": "the Materials Project"}], "energy_above_that_mixture_meV_per_atom": -33}, "structure": {"cell": {"a": 4.905, "c": 4.544}, "sites": [["Mg", "1a", 0, 0, 0], ["Co", "1d", "1/3", "2/3", 0.5], ["I", "1f", "2/3", "1/3", 0.5], ["O", "6l", 0.3566, 0.0005, 0.7282]], "relaxed_in": "r²SCAN", "before_relaxation": {"source": "a calculated one, made by putting other elements into a structure from the Materials Project or the Crystallography Open Database and relaxing it with the learned potential PET-OMat", "space_group": "P312", "cell": {"a": 4.95, "c": 4.641}, "sites": [["Mg", "1a", 0, 0, 0], ["Co", "1d", "1/3", "2/3", 0.5], ["I", "1f", "2/3", "1/3", 0.5], ["O", "6l", 0.3572, 0.0002, 0.7273]]}}, "notes_on_the_results": {"notes": ["Through its 6 O, Mg shares corners with 6 Co and 6 I. Through its 6 O, Co shares edges with 3 I, and corners with 6 Mg. Through its 6 O, I shares edges with 3 Co, and corners with 6 Mg.", "The formation energy is relative to hcp Mg, ferromagnetic fcc Co (lower in r²SCAN than its usual form), solid I₂ and O₂ molecules.", "Another structure of this formula, one from Alexandria in space group P-31c, lies 2 meV per atom below the crystal, which counts as a tie, and has nearly the same volume.", "This is the lowest state found from five collinear starts. With the two compared states relaxed and with the full k-points, the best magnetic state is antiferromagnetic, with moments of up to 2.9 μB, and lies 943 meV per Co higher.", "The band gap is indirect, from a point near k = (0.33, 0.33, 0.35) to a point near k = (0.67, −0.33, 0.37). The least direct gap lies at a point near k = (0.67, −0.33, 0.48). Here k is in the reciprocal axes of the conventional cell."]}, "run_times": {"relaxation_and_ground_state": ["r²SCAN single point, 4 runs (9 atoms): from 9 s (80 k-points, light settings) to 25 s (8×8×8 k-mesh) on 4 vCPUs (Intel Xeon), summing to 67 s.", "r²SCAN single point, 3 runs (18 atoms, spin-polarised): from 12 s (108 k-points, light settings) to 13 s (180 k-points) on 16 vCPUs (AMD EPYC), summing to 38 s.", "r²SCAN relaxation (9 atoms, 5×5×5 k-mesh, 7 steps): 22 s on 4 vCPUs (Intel Xeon).", "r²SCAN relaxation (18 atoms, 90 k-points, spin-polarised, 11 steps): 28 s on 16 vCPUs (AMD EPYC).", "r²SCAN single point, 2 runs (spin-polarised, light settings): 44 s (18 atoms, 108 k-points) and 47 s (9 atoms, 6×6×6 k-mesh) on 4 vCPUs (Intel Xeon).", "r²SCAN relaxation, 2 runs (9 atoms, 8×8×8 k-mesh, spin-polarised): 71 s (6 steps) and 1.9 min (8 steps) on 16 vCPUs (AMD EPYC).", "r²SCAN single point with band energies, 2 runs (9 atoms, 5×5×5 k-mesh): 14 s (bands at 21 k-points) and 21 s (bands at 107 k-points) on 4 vCPUs (Intel Xeon).", "r²SCAN+SOC single point with band energies (9 atoms, 80 k-points, bands at 11 k-points): 24 s on 4 vCPUs (Intel Xeon).", "Together these used 83 vCPU-minutes."]}}